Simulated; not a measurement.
{"material": "amorphous Mg₀.₇Al₀.₃O₁.₁₅ on 4H-SiC", "family": "amorphous insulators on GaN and silicon carbide", "design": {"channel": "4H-SiC", "host": "Mg", "guest": "Al", "share": 0.3, "nitrogen": 0}, "what": "one cell of amorphous Mg₀.₇Al₀.₃O₁.₁₅", "formula": "Al18Mg42O69", "method": "Quenched from the melt with the learned potential PET-MAD, which also gave the vibrations, and relaxed with its cell in r²SCAN (our DFT code). The gap with vibrations is from one snapshot, so its difference from the gap at rest is noisy. A gap is at Γ. It passes over one filled level for every 20 anions, and up to as many empty ones that are spread over fewer than ten atoms. The optical permittivity is from r²SCAN in VASP.", "check_against_measurements": {"summary": "Barriers for holes were compared with 18 photoemission values from three groups, mostly of simple oxides on GaN. A change of insulator within one group's values was 0.63 eV off, against 1.03 eV for predicting no change, but among the metal oxides alone it was hardly better than predicting no change. Barriers for electrons failed the same check (1.6 eV off, no better than no change), and oxynitrides, the interface's own dipole and the other properties are unchecked.", "properties": {"barrier for holes": {"bar": "missed, with an error in a change of 0.63 eV, where 0.5 was allowed and predicting no change gives 1.03", "least_change_taken_as_resolved": "0.65 eV"}}, "failed": {"barrier for electrons": "an error in a change of 1.63 eV, against a bar of 0.50 and 1.60 for predicting no change"}}, "known_limit": "Against 12 measured cases on GaN and SiC, ten of this method's conduction edges were within about 0.8 eV, as often high as low. MgO's was about 3 eV too low, and that of an oxide of Al and Ti 1.5 eV too high. So a change in the barrier for electrons between insulators was no better than predicting none.", "caveats": ["By our own rule, a cell is partly crystallised if its cations' strongest Bragg peak is over half a perfect crystal's. Glassy ones have 0.15 to 0.4 of it, and some lie between.", "The hybrid's gaps of these glasses can miss those of real films by about 2 eV either way. Silica's is 9.9 eV against a measured 8.9 (Afanas'ev and Stesmans, 2000), and MgO's barriers on GaN are 2.3 eV for holes and 0.1 for electrons, against a measured 1.2 and 2.8 (Supardan and colleagues, 2019)."], "quench_ps": 14.4, "partly_crystallised": false, "density_g_cm3": 2.867, "optical_permittivity_zz": 2.749, "gap_ev": {"r2scan": 3.371, "hse06": 4.389, "dielectric_dependent_pbe0": 6.202, "dielectric_dependent_pbe0_with_vibrations": 6.091}, "cations": {"Al": {"anions_around": 4.167, "median_bond_angstrom": 1.775}, "Mg": {"anions_around": 4.762, "median_bond_angstrom": 2.037}}, "largest_force_left_ev_angstrom": 0.037, "structure_from_learned_potential": {"lattice_angstrom": [[11.507, 0.0, 0.0], [0.0, 11.507, 0.0], [0.0, 0.0, 11.507]], "sites_fractional": [["Mg", 0.9074, 0.4687, 0.7418], ["Mg", 0.01, 0.6498, 0.0829], ["Mg", 0.1017, 0.3273, 0.4977], ["O", 0.8063, 0.9326, 0.8576], ["O", 0.4259, 0.9061, 0.2515], ["Mg", 0.6576, 0.9985, 0.8177], ["Al", 0.8509, 0.3945, 0.5198], ["O", 0.0575, 0.4795, 0.814], ["Mg", 0.6336, 0.3619, 0.1907], ["Mg", 0.0977, 0.8299, 0.5024], ["O", 0.2421, 0.3601, 0.1946], ["Mg", 0.3315, 0.7988, 0.1341], ["O", 0.1882, 0.8882, 0.1421], ["O", 0.0668, 0.6316, 0.2566], ["Mg", 0.4339, 0.1738, 0.8794], ["O", 0.8878, 0.4687, 0.3855], ["Al", 0.0651, 0.6315, 0.8136], ["O", 0.9316, 0.51, 0.0472], ["O", 0.5875, 0.6401, 0.7006], ["O", 0.5658, 0.4303, 0.6], ["O", 0.3696, 0.2721, 0.0013], ["O", 0.5591, 0.207, 0.1479], ["Mg", 0.2025, 0.3988, 0.8308], ["Al", 0.907, 0.7273, 0.6225], ["Mg", 0.9996, 0.3805, 0.9606], ["O", 0.1506, 0.9354, 0.8257], ["O", 0.9908, 0.6727, 0.5026], ["Mg", 0.755, 0.798, 0.9359], ["O", 0.6625, 0.0117, 0.1759], ["Mg", 0.5965, 0.8538, 0.2211], ["O", 0.3137, 0.6307, 0.1505], ["O", 0.9629, 0.3348, 0.6009], ["Mg", 0.2094, 0.5195, 0.2354], ["O", 0.7588, 0.1844, 0.7616], ["O", 0.1846, 0.6799, 0.7274], ["O", 0.7323, 0.8423, 0.3433], ["Mg", 0.2003, 0.2243, 0.2878], ["O", 0.7055, 0.6121, 0.9701], ["O", 0.0168, 0.0517, 0.9731], ["O", 0.1742, 0.0546, 0.3529], ["O", 0.3194, 0.3723, 0.7152], ["O", 0.1692, 0.9792, 0.5908], ["Al", 0.3386, 0.2387, 0.6496], ["Mg", 0.0657, 0.8192, 0.2409], ["O", 0.9499, 0.2665, 0.099], ["O", 0.9996, 0.8914, 0.3768], ["Mg", 0.8578, 0.9057, 0.4682], ["Mg", 0.8854, 0.1778, 0.6361], ["Mg", 0.5029, 0.393, 0.9724], ["Mg", 0.2698, 0.0255, 0.2115], ["Al", 0.3033, 0.7137, 0.6378], ["Al", 0.2248, 0.311, 0.0441], ["Mg", 0.5737, 0.645, 0.8662], ["O", 0.3116, 0.131, 0.7625], ["O", 0.3576, 0.7755, 0.9674], ["Mg", 0.3212, 0.5928, 0.9845], ["O", 0.45, 0.5329, 0.8841], ["Mg", 0.8815, 0.0757, 0.8713], ["O", 0.681, 0.3689, 0.0239], ["O", 0.2572, 0.7593, 0.4935], ["Al", 0.6602, 0.5536, 0.6064], ["O", 0.5388, 0.8337, 0.504], ["O", 0.3702, 0.5444, 0.347], ["Mg", 0.5299, 0.0477, 0.547], ["Al", 0.7865, 0.4814, 0.0116], ["O", 0.4834, 0.2136, 0.5974], ["O", 0.9986, 0.0972, 0.7371], ["O", 0.5686, 0.2849, 0.846], ["Al", 0.6679, 0.7687, 0.4602], ["Al", 0.7203, 0.2759, 0.8981], ["O", 0.8327, 0.3887, 0.8758], ["Al", 0.0292, 0.1325, 0.0992], ["Mg", 0.564, 0.2916, 0.4664], ["O", 0.7799, 0.2569, 0.2822], ["O", 0.5337, 0.9869, 0.704], ["O", 0.7139, 0.7969, 0.1038], ["O", 0.862, 0.081, 0.4723], ["Mg", 0.4409, 0.4915, 0.7146], ["Mg", 0.3912, 0.8597, 0.4211], ["O", 0.7424, 0.1451, 0.9872], ["Mg", 0.7219, 0.5186, 0.3423], ["O", 0.2158, 0.4615, 0.9903], ["Mg", 0.5526, 0.8121, 0.6818], ["Al", 0.2368, 0.072, 0.4869], ["O", 0.1765, 0.1568, 0.1264], ["Mg", 0.6217, 0.2732, 0.6847], ["Mg", 0.2342, 0.7925, 0.8523], ["Mg", 0.4917, 0.5214, 0.459], ["O", 0.5223, 0.0381, 0.9474], ["Mg", 0.1392, 0.1136, 0.8575], ["O", 0.7375, 0.5263, 0.1778], ["Al", 0.6745, 0.6523, 0.1195], ["Al", 0.0121, 0.5726, 0.3913], ["O", 0.5875, 0.4124, 0.3543], ["Al", 0.4396, 0.5679, 0.2127], ["O", 0.6109, 0.1248, 0.4149], ["Al", 0.7563, 0.1726, 0.4086], ["O", 0.2347, 0.2195, 0.5344], ["O", 0.3662, 0.1613, 0.2787], ["O", 0.7739, 0.7836, 0.5694], ["O", 0.9786, 0.8634, 0.6272], ["Mg", 0.2601, 0.5846, 0.4634], ["Mg", 0.462, 0.884, 0.8977], ["O", 0.3745, 0.5879, 0.5884], ["Mg", 0.9334, 0.3361, 0.2583], ["O", 0.3717, 0.8178, 0.7266], ["O", 0.9549, 0.8087, 0.1125], ["O", 0.0998, 0.7117, 0.941], ["O", 0.7444, 0.2819, 0.5219], ["O", 0.1334, 0.4836, 0.4251], ["Mg", 0.003, 0.07, 0.3545], ["O", 0.6025, 0.8118, 0.8555], ["O", 0.0417, 0.2504, 0.3565], ["O", 0.8006, 0.5032, 0.6134], ["Al", 0.063, 0.9643, 0.7011], ["O", 0.6448, 0.6147, 0.4611], ["O", 0.9306, 0.0545, 0.1971], ["Al", 0.6114, 0.0952, 0.0577], ["Mg", 0.5182, 0.088, 0.2743], ["Mg", 0.407, 0.2885, 0.1732], ["O", 0.5477, 0.6772, 0.2036], ["O", 0.9254, 0.6526, 0.7525], ["Mg", 0.0656, 0.8864, 0.002], ["Mg", 0.3391, 0.98, 0.6808], ["O", 0.4829, 0.444, 0.1379], ["Mg", 0.8092, 0.1634, 0.145], ["Mg", 0.8277, 0.8996, 0.1879], ["O", 0.1312, 0.2693, 0.922], ["O", 0.3722, 0.0064, 0.5073]]}, "structure_after_r2scan": {"lattice_angstrom": [[11.392, 0.022, 0.231], [0.022, 11.482, 0.151], [0.231, 0.151, 11.567]], "sites_fractional": [["Mg", 0.9186, 0.4633, 0.735], ["Mg", 0.0102, 0.6481, 0.0811], ["Mg", 0.1014, 0.3247, 0.501], ["O", 0.8069, 0.9358, 0.8548], ["O", 0.432, 0.9091, 0.2515], ["Mg", 0.6662, 0.014, 0.8052], ["Al", 0.8464, 0.3932, 0.5253], ["O", 0.0712, 0.4752, 0.8038], ["Mg", 0.6342, 0.371, 0.1858], ["Mg", 0.0998, 0.8323, 0.5045], ["O", 0.2452, 0.3561, 0.2031], ["Mg", 0.3419, 0.799, 0.1296], ["O", 0.1975, 0.8899, 0.1465], ["O", 0.0594, 0.6254, 0.2557], ["Mg", 0.4322, 0.1843, 0.8794], ["O", 0.8856, 0.4671, 0.3895], ["Al", 0.0693, 0.6272, 0.8108], ["O", 0.922, 0.5277, 0.0189], ["O", 0.5749, 0.6319, 0.7071], ["O", 0.5628, 0.4302, 0.5968], ["O", 0.3679, 0.2791, 0.0041], ["O", 0.5673, 0.2094, 0.1485], ["Mg", 0.2142, 0.3946, 0.8426], ["Al", 0.9052, 0.7243, 0.6264], ["Mg", 0.0123, 0.3912, 0.9667], ["O", 0.1438, 0.9275, 0.8326], ["O", 0.9905, 0.67, 0.5056], ["Mg", 0.7492, 0.7958, 0.9251], ["O", 0.6682, 0.0103, 0.1691], ["Mg", 0.6015, 0.8528, 0.2151], ["O", 0.3056, 0.6305, 0.1479], ["O", 0.9592, 0.3328, 0.6039], ["Mg", 0.2055, 0.5134, 0.2409], ["O", 0.7498, 0.1787, 0.7598], ["O", 0.1766, 0.692, 0.7151], ["O", 0.7373, 0.8394, 0.3393], ["Mg", 0.2034, 0.2193, 0.2952], ["O", 0.6865, 0.6106, 0.9641], ["O", 0.0195, 0.0552, 0.9787], ["O", 0.1777, 0.0513, 0.3624], ["O", 0.3272, 0.3644, 0.7219], ["O", 0.1709, 0.9747, 0.5992], ["Al", 0.3395, 0.2346, 0.6525], ["Mg", 0.0704, 0.8127, 0.242], ["O", 0.9565, 0.2758, 0.105], ["O", 0.0039, 0.8882, 0.3769], ["Mg", 0.8593, 0.9027, 0.4689], ["Mg", 0.8849, 0.1717, 0.6389], ["Mg", 0.4979, 0.4021, 0.9711], ["Mg", 0.2765, 0.0225, 0.2187], ["Al", 0.3029, 0.7156, 0.6282], ["Al", 0.2188, 0.3026, 0.0565], ["Mg", 0.5433, 0.6536, 0.8737], ["O", 0.3121, 0.1246, 0.7669], ["O", 0.3635, 0.7912, 0.9615], ["Mg", 0.2807, 0.5929, 0.9886], ["O", 0.4171, 0.5353, 0.8858], ["Mg", 0.8844, 0.0751, 0.8812], ["O", 0.6783, 0.3733, 0.017], ["O", 0.2602, 0.7623, 0.4849], ["Al", 0.6554, 0.5536, 0.6085], ["O", 0.5419, 0.8364, 0.5048], ["O", 0.3681, 0.5462, 0.3448], ["Mg", 0.5334, 0.0446, 0.5483], ["Al", 0.782, 0.4849, 0.9868], ["O", 0.4857, 0.2096, 0.5991], ["O", 0.9987, 0.0944, 0.7402], ["O", 0.568, 0.2971, 0.843], ["Al", 0.6701, 0.7672, 0.4585], ["Al", 0.7188, 0.2793, 0.8934], ["O", 0.8332, 0.3871, 0.8648], ["Al", 0.0301, 0.1374, 0.1006], ["Mg", 0.5632, 0.2892, 0.4642], ["O", 0.7827, 0.2585, 0.2873], ["O", 0.5324, 0.9846, 0.7075], ["O", 0.7236, 0.7923, 0.0979], ["O", 0.8618, 0.0773, 0.4777], ["Mg", 0.4373, 0.4947, 0.7146], ["Mg", 0.3966, 0.8641, 0.4202], ["O", 0.7524, 0.1533, 0.9873], ["Mg", 0.7212, 0.5151, 0.3419], ["O", 0.1824, 0.4529, 0.0102], ["Mg", 0.5561, 0.8093, 0.6815], ["Al", 0.238, 0.0707, 0.4934], ["O", 0.1765, 0.156, 0.135], ["Mg", 0.62, 0.2784, 0.681], ["Mg", 0.2428, 0.7893, 0.8444], ["Mg", 0.4891, 0.521, 0.4564], ["O", 0.5303, 0.0513, 0.9442], ["Mg", 0.1393, 0.1133, 0.8521], ["O", 0.7345, 0.5274, 0.1784], ["Al", 0.6725, 0.6502, 0.1139], ["Al", 0.0081, 0.5712, 0.3949], ["O", 0.5836, 0.4118, 0.3521], ["Al", 0.434, 0.5701, 0.207], ["O", 0.6141, 0.122, 0.4139], ["Al", 0.7595, 0.1715, 0.413], ["O", 0.2358, 0.2178, 0.5407], ["O", 0.3701, 0.1582, 0.2796], ["O", 0.7701, 0.7786, 0.5712], ["O", 0.9736, 0.8629, 0.6281], ["Mg", 0.2553, 0.5863, 0.4624], ["Mg", 0.4693, 0.9032, 0.8888], ["O", 0.3687, 0.5849, 0.5842], ["Mg", 0.9374, 0.3331, 0.2663], ["O", 0.3728, 0.8128, 0.7163], ["O", 0.9686, 0.8106, 0.1105], ["O", 0.1253, 0.6878, 0.9403], ["O", 0.7413, 0.2797, 0.5243], ["O", 0.1313, 0.482, 0.4249], ["Mg", 0.0055, 0.0666, 0.3554], ["O", 0.6009, 0.8115, 0.8497], ["O", 0.0422, 0.2465, 0.365], ["O", 0.7974, 0.5023, 0.6182], ["Al", 0.0578, 0.9566, 0.7081], ["O", 0.6441, 0.6143, 0.4612], ["O", 0.9299, 0.0582, 0.2008], ["Al", 0.6173, 0.0993, 0.0549], ["Mg", 0.5249, 0.087, 0.275], ["Mg", 0.4101, 0.2895, 0.1747], ["O", 0.5387, 0.6836, 0.191], ["O", 0.9264, 0.6498, 0.7573], ["Mg", 0.0826, 0.8957, 0.0082], ["Mg", 0.3409, 0.9772, 0.6801], ["O", 0.4822, 0.4471, 0.136], ["Mg", 0.8065, 0.1688, 0.1495], ["Mg", 0.8333, 0.8985, 0.1805], ["O", 0.1369, 0.2619, 0.9268], ["O", 0.3758, 0.0076, 0.5089]]}, "run_times": ["r²SCAN and HSE06 on the channel's crystal in our DFT code (8 atoms): 8 s on 16 vCPUs (Intel Xeon).", "melt, quench and vibrations of the glass with PET-MAD, 6 runs (129 atoms): 3,215 to 3,412 s each on 4 vCPUs (AMD EPYC).", "r²SCAN relaxation of the glass in our DFT code, 6 runs (129 atoms): 93 to 545 s each on 16 vCPUs (AMD EPYC, Intel Xeon).", "levels of the glass in our DFT code, once with HSE06 and twice with dielectric-dependent PBE0, 6 runs (129 atoms): 276 to 616 s each on 16 vCPUs (AMD EPYC, Intel Xeon).", "melt and quench of the insulator on the channel with PET-MAD, 10 runs (296 atoms): 680 to 1,750 s each on 16 vCPUs (AMD EPYC, Intel Xeon).", "r²SCAN relaxation of the stack in our DFT code, 10 runs (392 atoms): 143 to 506 s each on 16 vCPUs (AMD EPYC, Intel Xeon)."]}